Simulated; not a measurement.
{"formula": "Mg2V4O9", "space_group": "C2/c", "property": "relaxed structure and formation energy", "method": {"name": "r²SCAN+U (U = 1 eV on V)", "program": "dft", "known_error": "On oxides and halides with a U in our tests, it missed measured formation enthalpies by 0.03 eV per atom and volumes by 1% on average. Its competing phases and elements may have used any of our builds. Put on one zero, their energies agreed within 0.13 meV per atom in nine of ten, but about one magnetic run in fifty ended in another state."}, "notes": ["A learned potential took the relaxation's first steps, and DFT finished it. No distortion of lower symmetry was looked for, except any that an order of spins or orbitals brings, so the crystal may be unstable against one.", "The hull is built from a list of measured and predicted phases of these elements, in the same method. Most of those were relaxed by a learned potential and then loosely by DFT, which in a few left the potential's cell as it was.", "The energies of the metals with a U, and of O₂, F₂ and Cl₂, each have a shift that is fitted to measured formation enthalpies.", "A label such as V1 counts that element's sites, in the structure's order.", "The formation energy is relative to hcp Mg, V's fitted energy and O₂'s fitted energy.", "Our list of phases has no other structure of this formula, so none was compared.", "r²SCAN+U can choose the wrong magnetic order, or give one to a crystal that really has none."], "caution": "Some of these results are doubtful; see the notes after them.", "values": {"formation_energy_eV_per_atom": -2.633, "energy_above_hull_meV_per_atom": 43, "band_gap_eV": 0.0, "states_at_fermi_level_per_eV_per_atom": 0.14, "unenhanced_sommerfeld_coefficient_mJ_per_K2_per_mol_of_atoms": 0.32, "density_g_per_cm3": 4.42, "volume_Å3_per_atom": 9.93, "magnetic_order": "ferromagnetic", "kind_of_order_is_decided_in_this_method": true, "net_moment_μB_per_formula_unit": 6.0, "dimensions_of_bonding": 3, "is_polar": false, "nearest_neighbours_Å": {"V–O": 1.85, "Mg–O": 2.0}, "neighbours": {"Mg": "6 O at 2.00 to 2.15 Å [MgO₆ octahedron, angles 81 to 103°]", "V1 and V2": "6 O at 1.85 to 2.10 Å [VO₆ octahedron, uneven bonds, angles 76 to 102°]", "O1 and O3": "2 V at 1.90 to 1.92 Å (124 to 125° apart) and 2 Mg at 2.13 to 2.15 Å", "O2, O4 and O5": "3 V at 1.85 to 2.10 Å and 1 Mg at 2.00 to 2.03 Å"}, "shortest_distances_of_other_pairs_Å": {"V–V": 2.81, "Mg–Mg": 2.82, "Mg–V": 2.93}, "lowest_mixture_of_other_formulas": [{"formula": "MgVO3", "space_group": "Cmcm", "share_of_atoms": 0.5, "formation_energy_eV_per_atom": -2.749, "structure_is_from": "the Materials Project"}, {"formula": "V3O5", "space_group": "P-1", "share_of_atoms": 0.267, "formation_energy_eV_per_atom": -2.519, "structure_is_from": "the Materials Project"}, {"formula": "MgV2O4", "space_group": "I4_1/a", "share_of_atoms": 0.233, "formation_energy_eV_per_atom": -2.7, "structure_is_from": "the Materials Project"}], "energy_above_that_mixture_meV_per_atom": 43}, "structure": {"cell": {"a": 8.721, "b": 4.981, "c": 13.719, "beta": 90.66}, "sites": [["Mg", "8f", 0.0012, -0.0075, 0.3526], ["V", "8f", 0.1666, 0.4865, 0.0178], ["V", "8f", 0.1665, 0.5087, 0.8134], ["O", "4e", 0, 0.3135, 0.25], ["O", "8f", 0.0169, 0.3646, 0.9186], ["O", "8f", 0.1609, 0.1694, 0.7504], ["O", "8f", 0.1719, 0.2009, 0.4198], ["O", "8f", 0.1828, 0.1642, 0.0844]], "relaxed_in": "r²SCAN+U (U = 1 eV on V)", "before_relaxation": {"source": "a calculated one from the Alexandria database", "space_group": "C2/c", "cell": {"a": 8.962, "b": 5.044, "c": 14.045, "beta": 90.93}, "sites": [["Mg", "8f", 0.0002, 0.0043, 0.3494], ["V", "8f", 0.162, 0.4973, 0.0171], ["V", "8f", 0.1672, 0.4962, 0.8109], ["O", "4e", 0, 0.3132, 0.25], ["O", "8f", 0.011, 0.3567, 0.9218], ["O", "8f", 0.1558, 0.1533, 0.7512], ["O", "8f", 0.1761, 0.2139, 0.421], ["O", "8f", 0.1836, 0.1778, 0.0795]]}}, "notes_on_the_results": {"notes": ["The states at the Fermi level are averaged over about 0.1 eV. Its bands overlap so little that this average may be what gives it most of them, so they and the Sommerfeld coefficient are only rough.", "Through its 6 O, Mg shares a face with 1 Mg, edges with 3 V, and corners with 9 V. Through its 6 O, V1 shares a face with 1 V, edges with 3 V, and corners with 6 Mg and 3 V (V–O–V 134 to 137°). Through its 6 O, V2 shares a face with 1 V, edges with 3 Mg, and corners with 3 Mg and 6 V (V–O–V 124 to 137°).", "Occupations of the d shells' natural orbitals, out of 1 for each spin, with U = 1 eV on V: V1, majority 0.97, 0.59, 0.33, 0.27, 0.22 and minority 0.27, 0.24, 0.14, 0.11, 0.09; V2, majority 0.94, 0.66, 0.30, 0.29, 0.23 and minority 0.25, 0.24, 0.13, 0.10 × 2.", "The electrons with a U may settle in several states, and this is the lowest that a search found in this cell.", "It has no gap, as the valence and conduction bands overlap, by at least 0.05 eV.", "The crystal comes out as a metal with its U, which suits insulators: a U favours moments, and an order of charges or orbitals that would open a gap can be missed."]}, "run_times": {"relaxation_and_ground_state": ["The learned potential PET-OMat, first guess at the structure, which DFT may not use (30 atoms): 11 s on 4 vCPUs (AMD EPYC).", "r²SCAN+U single point, 20 runs: from 8 s (30 atoms, 30 k-points, spin-polarised) to 1.9 min (120 atoms, 24 k-points, spin-polarised, light settings) on 16 vCPUs, summing to 14 min.", "r²SCAN+U single point, 2 runs (30 atoms, 24 k-points, spin-polarised, light settings): 18 to 21 s each on 4 vCPUs (AMD EPYC).", "r²SCAN+U search for the lowest filling of the orbitals, 2 runs (30 atoms, 9 k-points, spin-polarised, light settings): 21 to 89 s each on 4 vCPUs (AMD EPYC).", "r²SCAN+U relaxation, 5 runs (30 atoms, spin-polarised): from 32 s (120 k-points, 3 steps) to 3.9 min (120 k-points, 15 steps) on 16 vCPUs, summing to 8.0 min.", "r²SCAN+U single point, 2 runs (spin-polarised, light settings): 51 s (30 atoms, 98 k-points) and 2.2 min (60 atoms, 48 k-points) on 16 vCPUs.", "r²SCAN+U single point with band energies, 5 runs (30 atoms, 300 k-points, spin-polarised): from 31 s (bands at 56 k-points) to 64 s (bands at 215 k-points) on 16 vCPUs (AMD EPYC), summing to 3.6 min.", "Together these used 7.8 vCPU-hours."]}}